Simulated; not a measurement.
{"formula": "Cu2Mg(PO4)2", "space_group": "P1", "property": "piezoelectric response", "method": {"name": "r²SCAN, from the Berry phases and stresses of strained cells, the Born charges and the vibrations at Γ, at 0 K, with those charges from Berry phases, and with the electronic permittivity in HSE06, in its magnetic order", "program": "dft", "known_error": "In our tests of r²SCAN on three crystals like wurtzite, d₃₃ was 2 to 20% from the measured one, and a soft crystal's coefficients, or those whose electrons' and atoms' parts largely cancel, can be much further off; none of those tests was on a magnet."}, "notes": ["Perturbation theory here doesn't take r²SCAN with spin, so the electronic permittivity, on which k² and g rest in part, is HSE06's. In our tests HSE06's electronic permittivity was 5% below the measured one in MnO, and 7 to 25% below PBEsol+U's in four oxides.", "The coefficients are the independent ones of one domain, in Voigt's notation, with x along a and y in the plane of a and b. e is for a held strain, and d for a free crystal. Both change sign in the inverted crystal.", "The remaining notes are on the crystal's structure and ground state.", "r²SCAN can choose the wrong magnetic order, or give one to a crystal that really has none."], "caution": "The crystal's structure or ground state is in some doubt; see the notes after the results.", "structure": {"cell": {"a": 4.838, "b": 5.284, "c": 6.295, "alpha": 71.94, "beta": 87.13, "gamma": 68.82}, "sites": [["Cu", "1a", 0, 0, 0], ["Cu", "1a", 0.2766, 0.2213, 0.3136], ["Mg", "1a", 0.5619, 0.4709, 0.6246], ["P", "1a", 0.6386, 0.5678, 0.0946], ["P", "1a", 0.9191, 0.8675, 0.5409], ["O", "1a", 0.0443, -0.0048, 0.3145], ["O", "1a", 0.1273, 0.5664, 0.6561], ["O", "1a", 0.429, 0.8691, 0.9736], ["O", "1a", 0.5128, 0.4417, 0.3176], ["O", "1a", 0.6097, 0.8648, 0.4896], ["O", "1a", 0.6656, 0.3703, 0.9507], ["O", "1a", 0.8892, 0.0694, 0.6819], ["O", "1a", 0.9461, 0.5703, 0.1473]], "relaxed_in": "r²SCAN", "starting_structure": "a calculated one from the Materials Project"}, "values": {"largest_longitudinal_e_C_per_m2": 0.58, "largest_longitudinal_d_pC_per_N": 6.3, "largest_shear_d_pC_per_N": 9.9, "size_of_hydrostatic_d_pC_per_N": 5.9, "largest_longitudinal_g_mV_m_per_N": 91.2, "largest_thickness_coupling_k2_percent": 4.7, "largest_shear_thickness_coupling_k2_percent": 3.6, "largest_clamped_film_e31f_C_per_m2": 0.6, "largest_harvesting_figure_GPa": 4.6, "e_C_per_m2": {"e11": -0.01, "e12": 0.33, "e13": 0.45, "e14": 0.0, "e15": 0.04, "e16": 0.13, "e21": 0.3, "e22": 0.42, "e23": 0.3, "e24": -0.17, "e25": 0.13, "e26": -0.04, "e31": -0.12, "e32": -0.15, "e33": 0.03, "e34": 0.05, "e35": 0.09, "e36": 0.01}, "d_pC_per_N": {"d11": -2.6, "d12": 3.3, "d13": 3.0, "d14": -3.9, "d15": 0.3, "d16": 2.9, "d21": -0.9, "d22": 3.5, "d23": 1.8, "d24": -5.3, "d25": 1.2, "d26": 0.9, "d31": -0.5, "d32": -1.3, "d33": 0.2, "d34": 1.4, "d35": 2.7, "d36": -0.1}}, "ground_state": {"method": "r²SCAN", "program": "dft", "energy_above_hull_meV_per_atom": 4, "magnetic_order": "antiferromagnetic"}, "notes_on_the_results": {"notes": ["Elastic constants, with the atoms free and no field: C₁₁ = 183, C₁₂ = 67.3, C₁₃ = 65.3, C₂₂ = 134, C₂₃ = 59.1, C₃₃ = 189, C₄₄ = 56.0, C₅₅ = 45.7 and C₆₆ = 70.6 GPa, among others.", "The longitudinal e is largest in size along (x, y, z) = (−0.28, −0.86, 0.43), at −0.58 C/m². Of that, −0.01 comes from the electrons with the atoms held, and −0.57 from the atoms' shifts, to which the vibration at 246 cm⁻¹ (59% O, 18% Mg and 17% P, by kinetic energy) gives −0.44.", "A plate's most nearly longitudinal thickness vibration has a coupling k² of up to 4.7%, with the plate's normal along (x, y, z) = (−0.21, −0.83, 0.52). Along it, the static permittivity with the cell held is 7.3, and the stiffness against stretching is 103 GPa. A shear thickness vibration's k² is up to 3.6%, with the normal along (x, y, z) = (−0.65, −0.62, 0.43). Its motion is along (x, y, z) = (−0.63, 0.63, −0.46), with an e of 0.28 C/m² in size and a stiffness at zero field of 30.2 GPa. The static permittivity along that normal is 8.1.", "In a film that its substrate holds in the plane, the transverse coefficient e₃₁,f, which is the charge on its faces for a stretch in the plane, is up to 0.60 C/m² in size, with the film's normal along (x, y, z) = (0.85, 0.51, −0.13). With that normal, e₃₁,f is +0.60 C/m² for a stretch along (x, y, z) = (0.41, −0.47, 0.78), against +0.25 for one across that. Of the +0.60, +0.09 comes from the electrons with the atoms held, and +0.51 from the atoms' shifts, to which the vibration at 93 cm⁻¹ (74% Cu and 20% O, by kinetic energy) gives +0.38. The harvesting figure e₃₁,f²/ε is up to 4.6 GPa, with the normal along (x, y, z) = (0.85, 0.50, −0.15), where the film's relative permittivity is 8.8.", "In size, the largest longitudinal d is 6.3 pC/N, along (x, y, z) = (−0.30, −0.82, 0.48). The largest voltage coefficient g of a plate with electrodes on its faces, which is d over the free crystal's permittivity, both along its normal, is 91.2 mV m/N, along (x, y, z) = (−0.23, −0.80, 0.55). The largest shear coefficient of any cut is 9.9 pC/N in size, with the field along (x, y, z) = (−0.79, −0.52, 0.32), and the shear in a plane that contains the field. The hydrostatic coefficient, which is the polarisation that an equal pressure on all sides gives, is 5.9 pC/N in size.", "For comparison, the crystal was relaxed again and calculated wholly in PBEsol, with a U of 7 eV on Cu. Its volume there is 0.3% larger. Its gap on the k-mesh is then 1.99 eV. That gives a largest longitudinal e of 0.54 C/m² and d of 6.4 pC/N. That relaxation, and any run in PBEsol with phonons or Berry phases, count in this record's times, but not in its values.", "The remaining notes are on the crystal's structure and ground state.", "Learned potentials relaxed some other structures of this formula and put them higher, and DFT didn't calculate them, so one may still be lower.", "Without a U, the gap in r²SCAN of a compound with moments on an open d shell can be several times too narrow."]}, "run_times": {"this_property": ["r²SCAN finite-difference Γ-point phonons with their ground state (26 atoms, 96 k-points, spin-polarised): 52 min on 16 vCPUs (AMD EPYC).", "r²SCAN single point with Berry-phase polarisation, 92 runs (26 atoms, spin-polarised): from 42 s (120 k-points) to 4.8 min (210 k-points) on 16 vCPUs, summing to 1.9 h.", "HSE06 single point (26 atoms, 36 k-points, spin-polarised): 2.0 min on 16 vCPUs (AMD EPYC).", "HSE06 DFPT permittivity and Born charges with their ground state (26 atoms, 36 k-points, further k-points of its own for the field's response, spin-polarised): 11 min on 32 vCPUs (AMD EPYC).", "PBEsol+U single point, 3 runs (26 atoms, spin-polarised): from 13 s (36 k-points) to 40 s (150 k-points) on 16 vCPUs (AMD EPYC), summing to 67 s.", "PBEsol+U search for the lowest filling of the orbitals (26 atoms, 12 k-points, spin-polarised, light settings): 20 s on 4 vCPUs (AMD EPYC).", "PBEsol+U relaxation (26 atoms, 36 k-points, spin-polarised, 7 steps): 29 s on 16 vCPUs (AMD EPYC).", "PBEsol+U single point with band energies, 2 runs (26 atoms, 150 k-points, spin-polarised): 48 s (bands at 46 k-points) and 84 s (bands at 156 k-points) on 16 vCPUs (AMD EPYC).", "PBEsol+U DFPT Γ-point phonons, permittivity and Born charges with their ground state (26 atoms, 60 k-points, further k-points of its own for the field's response, spin-polarised): 3.5 min on 16 vCPUs (AMD EPYC).", "PBEsol+U single point with Berry-phase polarisation, 13 runs (26 atoms, 60 k-points, spin-polarised): 16 to 24 s each on 16 vCPUs (AMD EPYC), summing to 4.2 min.", "Together these used 55 vCPU-hours."]}}